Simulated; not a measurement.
{"film": "amorphous Sn–Zn oxide (Sn:Zn = 1:1)", "defect": "one added H", "series": "Added H atoms in amorphous Sn–Zn oxide (Sn:Zn = 1:1), from site to site", "method": "Plane-wave PAW DFT in our DFT code, at the one k-point (¼, ¼, ¼) and at the film's own fixed lattice. r²SCAN found the structures, with the middle of a smooth cutoff at 330 eV in the searches and then at 540 eV. HSE06, DD-PBE0 and HISS are single points at those structures, at 510 eV. DD-PBE0 has 1/ε∞ = 0.263 of exact exchange, by the film's calculated ε∞, and HISS is a double range-separated hybrid. An even number of electrons was relaxed without spin, and then tested for a lower magnetic state in r²SCAN, but in the hybrids only at saddles with a narrow gap. \"HSE06, relaxed\" is no single point, but has each structure converged again in HSE06. At each charge DFT relaxed starting structures about the site, and for a full shell that stayed there a learned potential proposed more. The lowest form at the site was taken, which needn't be the lowest in the cell. Where hops were searched, it then settled, step by step, into any lower minimum that it reaches with its electrons kept, either over less than 0.2 eV or, if that minimum is no hop away, by a way no higher than its lowest hop. Values are for the settled form unless they say otherwise. H was searched throughout one sphere, of radius 3.5 Å about an O, so its forms lie at different places. At +1 it's a hydroxyl. At −1 it was searched as H⁻ on metal, and separately as a hydroxyl beside two electrons that metals trap within 4.2 Å of the H, and a level takes the lower of those in each method unless it says otherwise. That second search mostly began by drawing two metals together as the O between them made way, or by making room for a lone pair on any Sn, Sb or Ge. It had no learned potential, hops or settling, so how fast its form arises is unknown, and charge 0 wasn't started from it. A hop moves an O or H by over 1.5 Å to another site, or changes what an H is bonded to. It keeps any trapped electrons at every minimum and saddle on its way, and in r²SCAN has a barrier back of at least 0.15 eV. Its barrier is r²SCAN's highest saddle over the start, with no zero-point energy or correction for images. Where it has several, those within 0.1 eV of that one were tested too, and some lower ones, as where its prefactor is large. Its rate adds the waiting time over any of them that lengthens the wait by a quarter or more in some method. An untested one may still be the slowest. A rate is along that one way, and counts no time in any minimum but the start. A hop's end may fall further. A single hop may be undone, so these aren't the activation energies of diffusion. Climbing-image nudged elastic bands (NEBs) ran towards the likeliest neighbouring minima. A saddle was sought at each hump, and any that converged was relaxed down both sides, until saddles, or NEBs with no hump, joined the two ends, or a few rounds had run. The lowest hops found are given, with each sort of end in turn. Rates are from harmonic transition-state theory with quantum modes and no thermal expansion, times Skodje and Truhlar's tunnelling factor for a parabolic barrier. A prefactor is one saddle's rate divided by exp(−barrier/kT), so it includes the zero-point energy, which the barrier leaves out. Every method's rate has r²SCAN's prefactor, in which any other mode within 15 cm⁻¹ of zero counts as 15. The modes are the whole cell's, at the lower cutoff. Structures and charges are r²SCAN's. A metal counts as bonded to O and to H within 2.6 and 2.35 Å for Sn and 2.5 and 2.25 Å for Zn. A bond to O is broken or made if it passes that by 0.15 Å on both sides. Coordinates are in Å from the O, the vacant site, the H or the middle of two H.", "film's_making": "The film is modelled by 6 cubic and periodic cells of 155 atoms, with no surface and no hydrogen of their own. They're fully oxidised (Sn at +4, Zn at +2), so no cation dopes them, and they have no carriers. A learned potential cooled each from a melt, at 30 K/ps from 1,900 to 700 K, at no pressure. Its cations began mixed at random, and cells so small can't show whether they would separate. r²SCAN relaxed the cells to zero pressure, though a cube keeps a shear stress, mostly of 1 to 2 GPa, and aged them: it put a vacancy (neutral, and +2) or a proton at each O, or a hydride beside each metal atom, relaxed, undid that and relaxed again, and kept forms that were over 0.04 eV lower with no O–O or metal–metal bond. A wider search can still find lower ones. A sputtered or ALD film isn't made so, and its structure may differ.", "known_errors": "A random sample of defects was repeated, across some tens of amorphous oxides of In or Sn with various other cations. At the same structures, 55 r²SCAN barriers differed in VASP by 0.04 eV (root mean square; 5% of their mean). Against the RPA at the same structures, 227 barriers differed by 14% of their mean in r²SCAN, 8% in HSE06, 7% in DD-PBE0 and 18% in HISS (root mean squares). On average r²SCAN's were 7% lower, and HISS's 7% higher. The following tests are of the same methods in amorphous In–Ga–Zn oxides, and not in this film. At 34 sites r²SCAN's search was repeated with twice the effort and another seed. Of their 50 lowest barriers, 37 stayed within 0.05 eV. The rest moved by a median of 24%, and three several-fold, mostly as the defect began in another form. At the full cutoff and with opposite finite differences, 12 hops' r²SCAN prefactors moved by 0.08 of a decade (root mean square; 20%), but the harmonic approximation itself wasn't tested. Converged again in cells eight times as large, in r²SCAN at the lower cutoff, 61 barriers moved by 0.10 eV (root mean square; 12% of their mean), and most where the defect rearranges the film widely. Nine more had saddles whose filled level lay over r²SCAN's conduction edge or within 0.3 eV of it, and at least four of those ionised. Even with their electrons kept at the defect, the nine fell by 25% on average (17% in HSE06 at those structures), and two by over 75%. ", "lab_check": "Nothing that this method gives for defects in this film has been checked against measurements. Against six measured amorphous oxides with Sn or Mg, HSE06's gaps were on average 31% too narrow, and HISS's and DD-PBE0's 12 and 15% off (root mean squares). What follows is of the same method in oxides of In, Ga and Zn alone. We found no measurement of single hops in a film, or of H⁻'s, so only H⁺'s long-range diffusion was tested. For H⁺ in crystalline In₂O₃, HSE06's diffusivity at 450 °C was 6 times the measured one, within our bar of 30 times, but its activation energy was 44% (0.21 eV) too high, which misses our bar of 25%. In amorphous InGaZnO₄, HSE06's diffusivity (a geometric mean of eight cells) was off from four measured ones by a factor of 12 (from the logarithms' root mean square), within the bar of 30, being about 12 times too low at 100 °C and 19 times too high at 400. Its activation energy was 54% (0.44 eV) over the slope through those four, which misses the bar of 25%, and the other methods' were 46 to 68% over. The search was widened after the first comparison, in which HSE06 had a factor of 14 and 61%. The four are from one study, by way of a later paper's figure, of films rich in H whose ratio we took to be 1:1:1, and don't lie on one line: deuterium's slope up to 200 °C is 0.89 eV, and H's from 300 °C is 1.29. In crystalline ZnO, where we set no bar as measured slopes disagree, HSE06's diffusivity at 300 °C was about 85 times two measured ones, which traps may lower. Models of films' anneals and transistors' drift that were built on like calculations have missed their tests against measurements.", "cell": {"atoms": "Sn31 Zn31 O93", "side_Å": 12.5, "film's_density_g/cm³": 6.2}, "site": "cell 1, site 73, an O that was chosen at random, apart from its cell's others", "charges": [{"charge": "+1", "start": {"hydrogen_is": "a hydroxyl", "hydrogen": [{"nearest_O_Å": 0.976, "next_O_Å": 2.09, "between_those_O_Å": 2.96, "nearest_O's_metals": "Sn at 2.10 Å (6 O), Sn at 2.11 Å (6 O)", "Bader_charge_e": 0.64}]}, "search": "35 relaxations at neighbouring places, 64 NEBs and 70 saddles", "hops": [{"hop": "the proton moves to another O", "saddles_on_the_way": 1, "H_moves_Å": [1.13], "film's_change": {"furthest_move": "Zn by 0.68 Å", "move_over_0.5_Å": "2 Zn and 1 O", "bonds_broken": "1 Sn–O and 2 Zn–O", "bonds_made": "1 Sn–O and 1 Zn–O"}, "saddle": {"its_unstable_mode_moves_most": "H", "hydrogen": [{"nearest_O_Å": 1.207, "next_O_Å": 1.33, "between_those_O_Å": 2.52, "nearest_O's_metals": "Sn at 2.03 Å (5 O), Sn at 2.12 Å (6 O)", "Bader_charge_e": 0.64}], "atoms_within_3.5_Å_of_the_moving_H_xyz": "H 0.00 0.00 0.00; O 0.60 0.12 -1.04; O -0.41 -0.17 1.25; Sn 2.54 -0.44 -0.79; O 0.85 2.61 0.37; Sn 1.08 -1.01 2.41; O 2.14 -1.69 0.75; O -2.00 2.24 -0.29; Sn -0.03 0.21 -3.06; O -1.02 -2.80 -0.85; O -2.01 0.01 -2.51; Sn -2.01 -0.11 2.66; Sn -0.83 2.96 1.33; Zn 0.60 2.97 -1.68; O 2.04 0.68 2.72", "imaginary_wavenumber_cm⁻¹": 1165}, "end": {"hydrogen_is": "a hydroxyl", "hydrogen": [{"nearest_O_Å": 0.979, "next_O_Å": 2.18, "between_those_O_Å": 3.11, "nearest_O's_metals": "Sn at 2.07 Å (5 O), Sn at 2.11 Å (6 O)", "Bader_charge_e": 0.64}]}, "end_over_the_start_eV": {"r²SCAN": 0.14, "HSE06": 0.13, "DD-PBE0": 0.13, "HISS": 0.04}, "barrier_eV": {"r²SCAN": 0.56, "HSE06": 0.64, "DD-PBE0": 0.66, "HISS": 0.79, "HSE06, relaxed": 0.63}, "barrier's_range_across_methods": {"eV": 0.23, "percent_of_their_mean": 35}, "zero-point_change_eV": -0.14, "rates": {"100 °C": {"prefactor_THz": 1100.0, "log10_of_the_rate_per_second": {"r²SCAN": 7.5, "HSE06": 6.4, "DD-PBE0": 6.2, "HISS": 4.3, "HSE06, relaxed": 6.4}, "range_in_decades": 3.1, "H's_rate_over_D's": 6.4}, "250 °C": {"prefactor_THz": 200.0, "log10_of_the_rate_per_second": {"r²SCAN": 8.9, "HSE06": 8.2, "DD-PBE0": 8.0, "HISS": 6.7, "HSE06, relaxed": 8.2}, "range_in_decades": 2.2, "H's_rate_over_D's": 3.5}, "400 °C": {"prefactor_THz": 91.0, "log10_of_the_rate_per_second": {"r²SCAN": 9.8, "HSE06": 9.2, "DD-PBE0": 9.1, "HISS": 8.0, "HSE06, relaxed": 9.2}, "range_in_decades": 1.7, "H's_rate_over_D's": 2.6}}, "notes": ["At the end, relaxing in HSE06 led to another structure, with a move of 0.6 Å, so that has no value."]}, {"hop": "the proton moves to another O", "saddles_on_the_way": 1, "H_moves_Å": [2.07], "film's_change": {"furthest_move": "Zn by 0.52 Å", "move_over_0.5_Å": "1 Zn", "bonds_broken": "1 Zn–O"}, "saddle": {"its_unstable_mode_moves_most": "H", "hydrogen": [{"nearest_O_Å": 1.212, "next_O_Å": 1.3, "between_those_O_Å": 2.51, "nearest_O's_metals": "Sn at 2.09 Å (6 O), Sn at 2.12 Å (6 O)", "Bader_charge_e": 0.64}], "atoms_within_3.5_Å_of_the_moving_H_xyz": "H 0.00 0.00 0.00; O -0.12 -0.84 -0.87; O 0.26 0.94 0.87; Sn -1.15 -0.26 -2.59; Sn 1.97 0.63 1.98; O 1.34 -1.45 2.13; Zn 2.33 -1.87 0.20; Sn -1.06 1.49 2.37; Sn -0.87 -2.82 -0.83; O -1.41 -0.50 2.68; O 3.06 0.05 0.33; O -2.82 0.04 -1.42; O 1.79 2.15 -1.64; O -2.44 -2.27 0.42; O -2.76 1.65 1.25", "imaginary_wavenumber_cm⁻¹": 1117}, "end": {"hydrogen_is": "a hydroxyl", "hydrogen": [{"nearest_O_Å": 0.983, "next_O_Å": 2.13, "between_those_O_Å": 3.07, "nearest_O's_metals": "Sn at 2.12 Å (6 O), Sn at 2.15 Å (6 O)", "Bader_charge_e": 0.63}]}, "end_over_the_start_eV": {"r²SCAN": 0.35, "HSE06": 0.33, "DD-PBE0": 0.33, "HISS": 0.32, "HSE06, relaxed": 0.32}, "barrier_eV": {"r²SCAN": 0.56, "HSE06": 0.59, "DD-PBE0": 0.61, "HISS": 0.7, "HSE06, relaxed": 0.59}, "barrier's_range_across_methods": {"eV": 0.14, "percent_of_their_mean": 22}, "zero-point_change_eV": -0.12, "rates": {"100 °C": {"prefactor_THz": 250.0, "log10_of_the_rate_per_second": {"r²SCAN": 6.8, "HSE06": 6.4, "DD-PBE0": 6.2, "HISS": 5.0, "HSE06, relaxed": 6.4}, "range_in_decades": 1.8, "H's_rate_over_D's": 4.8}, "250 °C": {"prefactor_THz": 64.0, "log10_of_the_rate_per_second": {"r²SCAN": 8.4, "HSE06": 8.1, "DD-PBE0": 7.9, "HISS": 7.1, "HSE06, relaxed": 8.1}, "range_in_decades": 1.3, "H's_rate_over_D's": 3.2}, "400 °C": {"prefactor_THz": 31.0, "log10_of_the_rate_per_second": {"r²SCAN": 9.3, "HSE06": 9.1, "DD-PBE0": 8.9, "HISS": 8.3, "HSE06, relaxed": 9.1}, "range_in_decades": 1.0, "H's_rate_over_D's": 2.5}}}, {"hop": "the proton moves to another O", "saddles_on_the_way": 1, "H_moves_Å": [1.5], "film's_change": {"furthest_move": "Zn by 0.84 Å", "move_over_0.5_Å": "2 Zn, 3 O and 1 Sn", "bonds_broken": "1 Sn–O and 2 Zn–O", "bonds_made": "1 Sn–O and 3 Zn–O"}, "saddle": {"its_unstable_mode_moves_most": "H", "hydrogen": [{"nearest_O_Å": 1.195, "next_O_Å": 1.28, "between_those_O_Å": 2.43, "nearest_O's_metals": "Sn at 2.09 Å (5 O), Sn at 2.13 Å (5 O)", "Bader_charge_e": 0.63}], "atoms_within_3.5_Å_of_the_moving_H_xyz": "H 0.00 0.00 0.00; O -0.56 0.96 -0.43; O 0.53 -0.77 0.87; Sn 0.52 2.13 0.98; Sn -0.85 -0.75 2.39; Sn -2.63 0.85 -0.15; O 1.99 -0.22 -1.95; O -0.59 1.29 2.43; O 2.15 1.92 -0.11; O -2.57 -0.42 1.34; Sn 2.17 -1.66 1.81; O -0.71 -0.72 -3.19; Zn 1.82 2.04 -2.16", "imaginary_wavenumber_cm⁻¹": 984}, "end": {"hydrogen_is": "a hydroxyl", "hydrogen": [{"nearest_O_Å": 0.979, "next_O_Å": 2.11, "between_those_O_Å": 2.68, "nearest_O's_metals": "Sn at 2.15 Å (5 O), Sn at 2.23 Å (6 O)", "Bader_charge_e": 0.62}]}, "end_over_the_start_eV": {"r²SCAN": 0.31, "HSE06": 0.29, "DD-PBE0": 0.28, "HISS": 0.26, "HSE06, relaxed": 0.27}, "barrier_eV": {"r²SCAN": 0.65, "HSE06": 0.59, "DD-PBE0": 0.59, "HISS": 0.55, "HSE06, relaxed": 0.58}, "barrier's_range_across_methods": {"eV": 0.11, "percent_of_their_mean": 18}, "zero-point_change_eV": -0.07, "rates": {"100 °C": {"prefactor_THz": 93.0, "log10_of_the_rate_per_second": {"r²SCAN": 5.1, "HSE06": 6.0, "DD-PBE0": 6.1, "HISS": 6.6, "HSE06, relaxed": 6.1}, "range_in_decades": 1.4, "H's_rate_over_D's": 4.7}, "250 °C": {"prefactor_THz": 32.0, "log10_of_the_rate_per_second": {"r²SCAN": 7.2, "HSE06": 7.8, "DD-PBE0": 7.9, "HISS": 8.2, "HSE06, relaxed": 7.9}, "range_in_decades": 1.0, "H's_rate_over_D's": 3.0}, "400 °C": {"prefactor_THz": 18.0, "log10_of_the_rate_per_second": {"r²SCAN": 8.4, "HSE06": 8.9, "DD-PBE0": 8.9, "HISS": 9.2, "HSE06, relaxed": 8.9}, "range_in_decades": 0.8, "H's_rate_over_D's": 2.4}}}]}, {"charge": "−1", "start": {"hydrogen_is": "H on metal", "hydrogen": [{"nearest_O_Å": 2.368, "its_metals": "Sn at 1.69 Å (5 O)", "Bader_charge_e": -0.24}]}, "search": "22 relaxations at neighbouring places, 15 NEBs and 20 saddles", "hops": [{"hop": "from H on metal to a hydroxyl", "saddles_on_the_way": 1, "H_moves_Å": [1.2], "film's_change": {"furthest_move": "Sn by 0.31 Å", "bonds_broken": "1 Sn–O"}, "saddle": {"its_unstable_mode_moves_most": "H", "hydrogen": [{"nearest_O_Å": 1.51, "its_metals": "Sn at 1.86 Å (5 O)", "Bader_charge_e": 0.08}], "atoms_within_3.5_Å_of_the_moving_H_xyz": "H 0.00 0.00 0.00; O -0.29 1.44 0.33; Sn -0.24 -1.73 -0.64; O 2.31 0.29 -1.03; O 1.10 0.07 2.36; O -0.51 -0.20 -2.60; Sn -2.29 1.42 0.70; O -2.30 -1.57 -0.15; Sn 0.91 2.27 1.85; O -2.62 1.17 -1.23; O -2.24 0.17 2.26; Sn -1.10 1.79 -2.41; O 0.81 -3.09 0.43; Sn 1.60 -0.06 -2.88; Sn -0.62 -0.08 3.39", "imaginary_wavenumber_cm⁻¹": 808}, "end": {"hydrogen_is": "a hydroxyl", "hydrogen": [{"nearest_O_Å": 0.984, "next_O_Å": 2.41, "between_those_O_Å": 2.78, "nearest_O's_metals": "Sn at 2.12 Å (5 O), Sn at 2.15 Å (6 O)", "Bader_charge_e": 0.58}], "trapped_electrons": {"of_the_highest_filled_level": "Sn with 3 O has 28% (and gains 1.05 e)"}}, "end_over_the_start_eV": {"r²SCAN": -0.52, "HSE06": -0.63, "DD-PBE0": -0.62, "HISS": -0.58, "HSE06, relaxed": -0.63}, "barrier_eV": {"r²SCAN": 0.3, "HSE06": 0.35, "DD-PBE0": 0.37, "HISS": 0.49, "HSE06, relaxed": 0.35}, "barrier's_range_across_methods": {"eV": 0.19, "percent_of_their_mean": 50}, "zero-point_change_eV": -0.07, "rates": {"100 °C": {"prefactor_THz": 27.0, "log10_of_the_rate_per_second": {"r²SCAN": 9.3, "HSE06": 8.7, "DD-PBE0": 8.5, "HISS": 6.8, "HSE06, relaxed": 8.7}, "range_in_decades": 2.5, "H's_rate_over_D's": 2.5}, "250 °C": {"prefactor_THz": 13.0, "log10_of_the_rate_per_second": {"r²SCAN": 10.2, "HSE06": 9.7, "DD-PBE0": 9.6, "HISS": 8.4, "HSE06, relaxed": 9.7}, "range_in_decades": 1.8, "H's_rate_over_D's": 1.9}, "400 °C": {"prefactor_THz": 9.6, "log10_of_the_rate_per_second": {"r²SCAN": 10.7, "HSE06": 10.4, "DD-PBE0": 10.2, "HISS": 9.3, "HSE06, relaxed": 10.3}, "range_in_decades": 1.4, "H's_rate_over_D's": 1.7}}, "notes": ["At the end, in r²SCAN, the highest filled level lies over the conduction edge or within 0.3 eV of it, so in a larger cell the band may take its electrons."]}, {"hop": "H moves among the metals", "saddles_on_the_way": 1, "H_moves_Å": [2.17], "film's_change": {"furthest_move": "O by 0.98 Å", "move_over_0.5_Å": "5 O and 1 Zn", "bonds_broken": "1 Sn–O and 4 Zn–O", "bonds_made": "1 Sn–O and 2 Zn–O"}, "saddle": {"its_unstable_mode_moves_most": "H", "hydrogen": [{"nearest_O_Å": 2.252, "its_metals": "Sn at 2.16 Å (6 O)", "Bader_charge_e": -0.34}], "atoms_within_3.5_Å_of_the_moving_H_xyz": "H 0.00 0.00 0.00; Sn 1.43 -0.03 1.61; O -0.01 -2.06 -0.91; O -0.05 1.66 1.63; Sn -1.12 -0.76 -1.92; O 2.64 -0.65 0.00; O 1.29 1.29 -2.02; O 0.89 -2.19 1.77; O -1.67 -0.97 2.35; Sn -1.84 1.05 2.20; Zn 1.82 -2.59 -0.16; O -1.46 2.93 -0.92; O -3.10 -0.55 -1.43; O -3.25 0.90 0.82; Sn 3.08 0.54 -1.56", "imaginary_wavenumber_cm⁻¹": 849}, "end": {"hydrogen_is": "H on metal", "hydrogen": [{"nearest_O_Å": 2.359, "its_metals": "Sn at 1.69 Å (5 O)", "Bader_charge_e": -0.25}]}, "end_over_the_start_eV": {"r²SCAN": 0.81, "HSE06": 0.79, "DD-PBE0": 0.79, "HISS": 0.77, "HSE06, relaxed": 0.78}, "barrier_eV": {"r²SCAN": 1.86, "HSE06": 2.01, "DD-PBE0": 2.03, "HISS": 2.26, "HSE06, relaxed": 2.0}, "barrier's_range_across_methods": {"eV": 0.4, "percent_of_their_mean": 20}, "zero-point_change_eV": -0.12, "rates": {"100 °C": {"prefactor_THz": 460.0, "log10_of_the_rate_per_second": {"r²SCAN": -10.5, "HSE06": -12.4, "DD-PBE0": -12.8, "HISS": -15.9, "HSE06, relaxed": -12.3}, "range_in_decades": 5.4, "H's_rate_over_D's": 3.1}, "250 °C": {"prefactor_THz": 180.0, "log10_of_the_rate_per_second": {"r²SCAN": -3.7, "HSE06": -5.1, "DD-PBE0": -5.3, "HISS": -7.5, "HSE06, relaxed": -5.0}, "range_in_decades": 3.9, "H's_rate_over_D's": 2.2}, "400 °C": {"prefactor_THz": 110.0, "log10_of_the_rate_per_second": {"r²SCAN": 0.1, "HSE06": -1.0, "DD-PBE0": -1.2, "HISS": -2.9, "HSE06, relaxed": -0.9}, "range_in_decades": 3.0, "H's_rate_over_D's": 1.8}}}]}], "note_on_the_runs": "A run of rough relaxations has up to four, with the time of all and the steps of the longest.", "run_times": ["rough r²SCAN relaxations of a search, in our DFT code, 16 runs (156 atoms): 207 to 868 s each on 4 vCPUs (AMD EPYC, Intel Xeon).", "rough r²SCAN bands, with their saddles and descents, in our DFT code, 79 runs (156 atoms): 116 to 8,778 s each on 4 vCPUs (AMD EPYC, Intel Xeon).", "r²SCAN saddle search and single point, in our DFT code, 5 runs (156 atoms): 241 to 1,110 s each on 8 vCPUs (AMD EPYC, Intel Xeon).", "single points in HSE06, DD-PBE0, HISS, with the search for lower states, in our DFT code, 7 runs (156 atoms): 801 to 2,658 s each on 16 vCPUs (AMD EPYC, Intel Xeon).", "HSE06 saddle search and single point, in our DFT code, 3 runs (156 atoms): 706 to 1,651 s each on 16 vCPUs (AMD EPYC, Intel Xeon).", "r²SCAN relaxation and single point, in our DFT code, 5 runs (156 atoms): 216 to 913 s each on 8 vCPUs (AMD EPYC, Intel Xeon).", "single points in HSE06, DD-PBE0, HISS, with the search for lower states, in our DFT code, 3 runs (156 atoms): 39 to 53 s each on one H100.", "HSE06 relaxation and single point, in our DFT code (156 atoms): 23 s on one H100.", "the whole cell's rough r²SCAN force constants, by finite differences, in our DFT code, 3 runs (156 atoms): 2,786 to 4,954 s each on 16 vCPUs (AMD EPYC, Intel Xeon).", "the whole cell's rough r²SCAN force constants, by finite differences, in our DFT code, 4 runs (156 atoms): 157 to 164 s each on one H100.", "HSE06 saddle search and single point, in our DFT code, 2 runs (156 atoms): 30 to 31 s each on one H100.", "HSE06 relaxation and single point, in our DFT code, 4 runs (156 atoms): 443 to 1,803 s each on 16 vCPUs (AMD EPYC, Intel Xeon)."]}